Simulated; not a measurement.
{"series": "On α-cristobalite SiO₂(101) with 4.9 F per nm², a reagent hands one H to one Si atom, and leaves with one of the surface's halogen atoms", "what_changes": "the reagent", "about": "These values are gathered from the members' own records, and the series may have further members that aren't given here. A pair of members is compared in the methods that have both. The methods disagree on it if two put it in opposite orders, each by more than any stated margin, and it's otherwise too close to tell if one is within that margin. Signs are counted likewise. A percentage is null where the mean size is within the margin. Agreement between methods doesn't show that they're right.", "quantities": [{"quantity": "the barrier from the lowest earlier minimum on the surface to the saddle, in eV", "methods_and_checks": ["A model of a step in thermal atomic layer etching. Materials and reagents are varied systematically, so this pair needn't be a known or workable etch. A star marks what is bound to the surface. Each gas is the one written molecule, though some would condense or form dimers, as those of Al and Ga do strongly. Plane-wave PAW DFT on slabs in the DFT code, with no zero-point terms. A learned potential proposed the structures, r²SCAN+rVV10 converged them, and any other method is a single point on those. This sort missed our check against the temperatures at which chlorosilanes begin to exchange Cl for F on fluoride powders, which tests only an order. Over 14 cases, the path's highest point over the free reagent in r²SCAN+rVV10 put 16 of 22 like pairs (73%) in the measured order, where the mark was 75% and chance gives 50%. No other reagent or sort of surface was tested. Si(CH₃)₄, which doesn't react, lay above SiCl₄ on 5 of the 5 fluorides that have both values, where the mark was 5 of 6. No single step's measured barrier was found. RPBE has no dispersion term, so can put a state that dispersion binds, as it does a large adsorbed molecule, far too high. The methods' agreement is therefore also counted without it. A value “on a cluster” is a hybrid's on the slab, corrected to the named method on a cluster that is cut from it, and so isn't independent of that hybrid's. A search with twice the effort and another seed led DFT to a highest saddle or a product over 0.1 eV lower in 8 of 28 repeated cases (by up to 1.19 eV), and to another sort of outcome in 3. On bare oxides alone, it found a lower one in 4 of 7. "], "members": [{"member": "AlH(CH₃)₂", "note": "F* + AlH(CH₃)₂ → H* + AlF(CH₃)₂. Al goes to a terminal F of the same Si atom. The Al–F bond is already made at the path's start, and its forming may have a barrier.", "r²SCAN+rVV10": 0.18, "CCSD(T) on a cluster": 0.27, "HSE06-D3(BJ)": 0.18, "rev-vdW-DF2": 0.17, "RPBE": 0.11, "ωB97M-V": 0.23}, {"member": "SiHCl(CH₃)₂", "note": "F* + SiHCl(CH₃)₂ → H* + SiFCl(CH₃)₂. Si goes to a terminal F of the same Si atom.", "r²SCAN+rVV10": 1.75, "CCSD(T) on a cluster": 1.99, "HSE06-D3(BJ)": 1.79, "rev-vdW-DF2": 1.68, "RPBE": 1.79, "ωB97M-V": 1.83}], "agreement": {"margin": 0.03, "all methods but CCSD(T) on a cluster and RPBE": {"on_each_member's_sign": {"agree": 2, "disagree": 0}, "on_each_pair's_order": {"agree": 1, "disagree": 0}}, "all methods": {"on_each_member's_sign": {"agree": 2, "disagree": 0}, "on_each_pair's_order": {"agree": 1, "disagree": 0}}, "HSE06-D3(BJ) against r²SCAN+rVV10": {"on_each_member's_sign": {"agree": 2, "disagree": 0}, "on_each_pair's_order": {"agree": 1, "disagree": 0}, "mean_difference": 0.02, "mean_absolute_difference_as_percent_of_the_mean_size": 2.1, "mean_absolute_difference_in_changes_between_members_as_percent_of_their_mean_size": 2.5}, "rev-vdW-DF2 against r²SCAN+rVV10": {"on_each_member's_sign": {"agree": 2, "disagree": 0}, "on_each_pair's_order": {"agree": 1, "disagree": 0}, "mean_difference": -0.04, "mean_absolute_difference_as_percent_of_the_mean_size": 4.1, "mean_absolute_difference_in_changes_between_members_as_percent_of_their_mean_size": 3.8}, "ωB97M-V against r²SCAN+rVV10": {"on_each_member's_sign": {"agree": 2, "disagree": 0}, "on_each_pair's_order": {"agree": 1, "disagree": 0}, "mean_difference": 0.065, "mean_absolute_difference_as_percent_of_the_mean_size": 6.7, "mean_absolute_difference_in_changes_between_members_as_percent_of_their_mean_size": 1.9}, "CCSD(T) on a cluster against r²SCAN+rVV10": {"on_each_member's_sign": {"agree": 2, "disagree": 0}, "on_each_pair's_order": {"agree": 1, "disagree": 0}, "mean_difference": 0.165, "mean_absolute_difference_as_percent_of_the_mean_size": 17.1, "mean_absolute_difference_in_changes_between_members_as_percent_of_their_mean_size": 9.6}, "RPBE against r²SCAN+rVV10": {"on_each_member's_sign": {"agree": 2, "disagree": 0}, "on_each_pair's_order": {"agree": 1, "disagree": 0}, "mean_difference": -0.015, "mean_absolute_difference_as_percent_of_the_mean_size": 5.7, "mean_absolute_difference_in_changes_between_members_as_percent_of_their_mean_size": 7.0}}}, {"quantity": "the largest rise on the whole way from the reactants to the products, any desorption included, in eV", "methods_and_checks": ["A model of a step in thermal atomic layer etching. Materials and reagents are varied systematically, so this pair needn't be a known or workable etch. A star marks what is bound to the surface. Each gas is the one written molecule, though some would condense or form dimers, as those of Al and Ga do strongly. Plane-wave PAW DFT on slabs in the DFT code, with no zero-point terms. A learned potential proposed the structures, r²SCAN+rVV10 converged them, and any other method is a single point on those. This sort missed our check against the temperatures at which chlorosilanes begin to exchange Cl for F on fluoride powders, which tests only an order. Over 14 cases, the path's highest point over the free reagent in r²SCAN+rVV10 put 16 of 22 like pairs (73%) in the measured order, where the mark was 75% and chance gives 50%. No other reagent or sort of surface was tested. Si(CH₃)₄, which doesn't react, lay above SiCl₄ on 5 of the 5 fluorides that have both values, where the mark was 5 of 6. No single step's measured barrier was found. RPBE has no dispersion term, so can put a state that dispersion binds, as it does a large adsorbed molecule, far too high. The methods' agreement is therefore also counted without it. A value “on a cluster” is a hybrid's on the slab, corrected to the named method on a cluster that is cut from it, and so isn't independent of that hybrid's. A search with twice the effort and another seed led DFT to a highest saddle or a product over 0.1 eV lower in 8 of 28 repeated cases (by up to 1.19 eV), and to another sort of outcome in 3. On bare oxides alone, it found a lower one in 4 of 7. "], "members": [{"member": "AlH(CH₃)₂", "note": "F* + AlH(CH₃)₂ → H* + AlF(CH₃)₂. Al goes to a terminal F of the same Si atom. The Al–F bond is already made at the path's start, and its forming may have a barrier. No deeper bound state was searched for in this case.", "r²SCAN+rVV10": 0.61, "CCSD(T) on a cluster": 0.56, "HSE06-D3(BJ)": 0.53, "rev-vdW-DF2": 0.4, "RPBE": 0.2, "ωB97M-V": 0.6}, {"member": "SiHCl(CH₃)₂", "note": "F* + SiHCl(CH₃)₂ → H* + SiFCl(CH₃)₂. Si goes to a terminal F of the same Si atom. No deeper bound state was searched for in this case.", "r²SCAN+rVV10": 1.75, "CCSD(T) on a cluster": 1.99, "HSE06-D3(BJ)": 1.79, "rev-vdW-DF2": 1.68, "RPBE": 1.98, "ωB97M-V": 1.83}], "agreement": {"margin": 0.03, "all methods but CCSD(T) on a cluster and RPBE": {"on_each_member's_sign": {"agree": 2, "disagree": 0}, "on_each_pair's_order": {"agree": 1, "disagree": 0}}, "all methods": {"on_each_member's_sign": {"agree": 2, "disagree": 0}, "on_each_pair's_order": {"agree": 1, "disagree": 0}}, "HSE06-D3(BJ) against r²SCAN+rVV10": {"on_each_member's_sign": {"agree": 2, "disagree": 0}, "on_each_pair's_order": {"agree": 1, "disagree": 0}, "mean_difference": -0.02, "mean_absolute_difference_as_percent_of_the_mean_size": 5.1, "mean_absolute_difference_in_changes_between_members_as_percent_of_their_mean_size": 10.5}, "rev-vdW-DF2 against r²SCAN+rVV10": {"on_each_member's_sign": {"agree": 2, "disagree": 0}, "on_each_pair's_order": {"agree": 1, "disagree": 0}, "mean_difference": -0.14, "mean_absolute_difference_as_percent_of_the_mean_size": 11.9, "mean_absolute_difference_in_changes_between_members_as_percent_of_their_mean_size": 12.3}, "ωB97M-V against r²SCAN+rVV10": {"on_each_member's_sign": {"agree": 2, "disagree": 0}, "on_each_pair's_order": {"agree": 1, "disagree": 0}, "mean_difference": 0.035, "mean_absolute_difference_as_percent_of_the_mean_size": 3.8, "mean_absolute_difference_in_changes_between_members_as_percent_of_their_mean_size": 7.9}, "CCSD(T) on a cluster against r²SCAN+rVV10": {"on_each_member's_sign": {"agree": 2, "disagree": 0}, "on_each_pair's_order": {"agree": 1, "disagree": 0}, "mean_difference": 0.095, "mean_absolute_difference_as_percent_of_the_mean_size": 12.3, "mean_absolute_difference_in_changes_between_members_as_percent_of_their_mean_size": 25.4}, "RPBE against r²SCAN+rVV10": {"on_each_member's_sign": {"agree": 2, "disagree": 0}, "on_each_pair's_order": {"agree": 1, "disagree": 0}, "mean_difference": -0.09, "mean_absolute_difference_as_percent_of_the_mean_size": 27.1, "mean_absolute_difference_in_changes_between_members_as_percent_of_their_mean_size": 56.1}}}, {"quantity": "the saddle's energy from the gas, in eV", "methods_and_checks": ["A model of a step in thermal atomic layer etching. Materials and reagents are varied systematically, so this pair needn't be a known or workable etch. A star marks what is bound to the surface. Each gas is the one written molecule, though some would condense or form dimers, as those of Al and Ga do strongly. Plane-wave PAW DFT on slabs in the DFT code, with no zero-point terms. A learned potential proposed the structures, r²SCAN+rVV10 converged them, and any other method is a single point on those. This sort missed our check against the temperatures at which chlorosilanes begin to exchange Cl for F on fluoride powders, which tests only an order. Over 14 cases, the path's highest point over the free reagent in r²SCAN+rVV10 put 16 of 22 like pairs (73%) in the measured order, where the mark was 75% and chance gives 50%. No other reagent or sort of surface was tested. Si(CH₃)₄, which doesn't react, lay above SiCl₄ on 5 of the 5 fluorides that have both values, where the mark was 5 of 6. No single step's measured barrier was found. RPBE has no dispersion term, so can put a state that dispersion binds, as it does a large adsorbed molecule, far too high. The methods' agreement is therefore also counted without it. A value “on a cluster” is a hybrid's on the slab, corrected to the named method on a cluster that is cut from it, and so isn't independent of that hybrid's. A search with twice the effort and another seed led DFT to a highest saddle or a product over 0.1 eV lower in 8 of 28 repeated cases (by up to 1.19 eV), and to another sort of outcome in 3. On bare oxides alone, it found a lower one in 4 of 7. "], "members": [{"member": "AlH(CH₃)₂", "note": "F* + AlH(CH₃)₂ → H* + AlF(CH₃)₂. Al goes to a terminal F of the same Si atom. The Al–F bond is already made at the path's start, and its forming may have a barrier.", "r²SCAN+rVV10": -0.35, "CCSD(T) on a cluster": -0.23, "HSE06-D3(BJ)": -0.36, "rev-vdW-DF2": -0.25, "RPBE": 0.2, "ωB97M-V": -0.3}, {"member": "SiHCl(CH₃)₂", "note": "F* + SiHCl(CH₃)₂ → H* + SiFCl(CH₃)₂. Si goes to a terminal F of the same Si atom.", "r²SCAN+rVV10": 1.37, "CCSD(T) on a cluster": 1.59, "HSE06-D3(BJ)": 1.33, "rev-vdW-DF2": 1.35, "RPBE": 1.98, "ωB97M-V": 1.42}], "agreement": {"margin": 0.03, "all methods but CCSD(T) on a cluster and RPBE": {"on_each_member's_sign": {"agree": 2, "disagree": 0}, "on_each_pair's_order": {"agree": 1, "disagree": 0}}, "all methods": {"on_each_member's_sign": {"agree": 1, "disagree": 1}, "on_each_pair's_order": {"agree": 1, "disagree": 0}}, "HSE06-D3(BJ) against r²SCAN+rVV10": {"on_each_member's_sign": {"agree": 2, "disagree": 0}, "on_each_pair's_order": {"agree": 1, "disagree": 0}, "mean_difference": -0.025, "mean_absolute_difference_as_percent_of_the_mean_size": 2.9, "mean_absolute_difference_in_changes_between_members_as_percent_of_their_mean_size": 1.7}, "rev-vdW-DF2 against r²SCAN+rVV10": {"on_each_member's_sign": {"agree": 2, "disagree": 0}, "on_each_pair's_order": {"agree": 1, "disagree": 0}, "mean_difference": 0.04, "mean_absolute_difference_as_percent_of_the_mean_size": 7.0, "mean_absolute_difference_in_changes_between_members_as_percent_of_their_mean_size": 7.0}, "ωB97M-V against r²SCAN+rVV10": {"on_each_member's_sign": {"agree": 2, "disagree": 0}, "on_each_pair's_order": {"agree": 1, "disagree": 0}, "mean_difference": 0.05, "mean_absolute_difference_as_percent_of_the_mean_size": 5.8, "mean_absolute_difference_in_changes_between_members_as_percent_of_their_mean_size": 0.0}, "CCSD(T) on a cluster against r²SCAN+rVV10": {"on_each_member's_sign": {"agree": 2, "disagree": 0}, "on_each_pair's_order": {"agree": 1, "disagree": 0}, "mean_difference": 0.17, "mean_absolute_difference_as_percent_of_the_mean_size": 19.8, "mean_absolute_difference_in_changes_between_members_as_percent_of_their_mean_size": 5.8}, "RPBE against r²SCAN+rVV10": {"on_each_member's_sign": {"agree": 1, "disagree": 1}, "on_each_pair's_order": {"agree": 1, "disagree": 0}, "mean_difference": 0.58, "mean_absolute_difference_as_percent_of_the_mean_size": 67.4, "mean_absolute_difference_in_changes_between_members_as_percent_of_their_mean_size": 3.5}}}, {"quantity": "the adsorption energy, in eV", "methods_and_checks": ["A model of a step in thermal atomic layer etching. Materials and reagents are varied systematically, so this pair needn't be a known or workable etch. A star marks what is bound to the surface. Each gas is the one written molecule, though some would condense or form dimers, as those of Al and Ga do strongly. Plane-wave PAW DFT on slabs in the DFT code, with no zero-point terms. A learned potential proposed the structures, r²SCAN+rVV10 converged them, and any other method is a single point on those. This sort missed our check against the temperatures at which chlorosilanes begin to exchange Cl for F on fluoride powders, which tests only an order. Over 14 cases, the path's highest point over the free reagent in r²SCAN+rVV10 put 16 of 22 like pairs (73%) in the measured order, where the mark was 75% and chance gives 50%. No other reagent or sort of surface was tested. Si(CH₃)₄, which doesn't react, lay above SiCl₄ on 5 of the 5 fluorides that have both values, where the mark was 5 of 6. No single step's measured barrier was found. RPBE has no dispersion term, so can put a state that dispersion binds, as it does a large adsorbed molecule, far too high. The methods' agreement is therefore also counted without it. A value “on a cluster” is a hybrid's on the slab, corrected to the named method on a cluster that is cut from it, and so isn't independent of that hybrid's. A search with twice the effort and another seed led DFT to a highest saddle or a product over 0.1 eV lower in 8 of 28 repeated cases (by up to 1.19 eV), and to another sort of outcome in 3. On bare oxides alone, it found a lower one in 4 of 7. "], "members": [{"member": "AlH(CH₃)₂", "note": "F* + AlH(CH₃)₂ → H* + AlF(CH₃)₂. The gas is bound as an adduct, by its Al to the surface's F.", "r²SCAN+rVV10": -0.53, "CCSD(T) on a cluster": -0.5, "HSE06-D3(BJ)": -0.55, "rev-vdW-DF2": -0.42, "RPBE": 0.09, "ωB97M-V": -0.53}, {"member": "SiHCl(CH₃)₂", "note": "F* + SiHCl(CH₃)₂ → H* + SiFCl(CH₃)₂.", "r²SCAN+rVV10": -0.38, "CCSD(T) on a cluster": -0.4, "HSE06-D3(BJ)": -0.46, "rev-vdW-DF2": -0.33, "RPBE": 0.18, "ωB97M-V": -0.41}], "agreement": {"margin": 0.03, "all methods but CCSD(T) on a cluster and RPBE": {"on_each_member's_sign": {"agree": 2, "disagree": 0}, "on_each_pair's_order": {"agree": 1, "disagree": 0}}, "all methods": {"on_each_member's_sign": {"agree": 0, "disagree": 2}, "on_each_pair's_order": {"agree": 1, "disagree": 0}}, "HSE06-D3(BJ) against r²SCAN+rVV10": {"on_each_member's_sign": {"agree": 2, "disagree": 0}, "on_each_pair's_order": {"agree": 1, "disagree": 0}, "mean_difference": -0.05, "mean_absolute_difference_as_percent_of_the_mean_size": 11.0, "mean_absolute_difference_in_changes_between_members_as_percent_of_their_mean_size": 40.0}, "rev-vdW-DF2 against r²SCAN+rVV10": {"on_each_member's_sign": {"agree": 2, "disagree": 0}, "on_each_pair's_order": {"agree": 1, "disagree": 0}, "mean_difference": 0.08, "mean_absolute_difference_as_percent_of_the_mean_size": 17.6, "mean_absolute_difference_in_changes_between_members_as_percent_of_their_mean_size": 40.0}, "ωB97M-V against r²SCAN+rVV10": {"on_each_member's_sign": {"agree": 2, "disagree": 0}, "on_each_pair's_order": {"agree": 1, "disagree": 0}, "mean_difference": -0.015, "mean_absolute_difference_as_percent_of_the_mean_size": 3.3, "mean_absolute_difference_in_changes_between_members_as_percent_of_their_mean_size": 20.0}, "CCSD(T) on a cluster against r²SCAN+rVV10": {"on_each_member's_sign": {"agree": 2, "disagree": 0}, "on_each_pair's_order": {"agree": 1, "disagree": 0}, "mean_difference": 0.005, "mean_absolute_difference_as_percent_of_the_mean_size": 5.5, "mean_absolute_difference_in_changes_between_members_as_percent_of_their_mean_size": 33.3}, "RPBE against r²SCAN+rVV10": {"on_each_member's_sign": {"agree": 0, "disagree": 2}, "on_each_pair's_order": {"agree": 1, "disagree": 0}, "mean_difference": 0.59, "mean_absolute_difference_as_percent_of_the_mean_size": 129.7, "mean_absolute_difference_in_changes_between_members_as_percent_of_their_mean_size": 40.0}}}, {"quantity": "the reaction energy, in eV", "methods_and_checks": ["A model of a step in thermal atomic layer etching. Materials and reagents are varied systematically, so this pair needn't be a known or workable etch. A star marks what is bound to the surface. Each gas is the one written molecule, though some would condense or form dimers, as those of Al and Ga do strongly. Plane-wave PAW DFT on slabs in the DFT code, with no zero-point terms. A learned potential proposed the structures, r²SCAN+rVV10 converged them, and any other method is a single point on those. This sort missed our check against the temperatures at which chlorosilanes begin to exchange Cl for F on fluoride powders, which tests only an order. Over 14 cases, the path's highest point over the free reagent in r²SCAN+rVV10 put 16 of 22 like pairs (73%) in the measured order, where the mark was 75% and chance gives 50%. No other reagent or sort of surface was tested. Si(CH₃)₄, which doesn't react, lay above SiCl₄ on 5 of the 5 fluorides that have both values, where the mark was 5 of 6. No single step's measured barrier was found. RPBE has no dispersion term, so can put a state that dispersion binds, as it does a large adsorbed molecule, far too high. The methods' agreement is therefore also counted without it. A value “on a cluster” is a hybrid's on the slab, corrected to the named method on a cluster that is cut from it, and so isn't independent of that hybrid's. A search with twice the effort and another seed led DFT to a highest saddle or a product over 0.1 eV lower in 8 of 28 repeated cases (by up to 1.19 eV), and to another sort of outcome in 3. On bare oxides alone, it found a lower one in 4 of 7. "], "members": [{"member": "AlH(CH₃)₂", "note": "F* + AlH(CH₃)₂ → H* + AlF(CH₃)₂.", "r²SCAN+rVV10": -0.49, "CCSD(T) on a cluster": -0.5, "HSE06-D3(BJ)": -0.51, "rev-vdW-DF2": -0.57, "RPBE": -0.6, "ωB97M-V": -0.51}, {"member": "SiHCl(CH₃)₂", "note": "F* + SiHCl(CH₃)₂ → H* + SiFCl(CH₃)₂.", "r²SCAN+rVV10": -0.01, "CCSD(T) on a cluster": 0.01, "HSE06-D3(BJ)": -0.01, "rev-vdW-DF2": -0.06, "RPBE": -0.06, "ωB97M-V": -0.03}], "agreement": {"margin": 0.03, "all methods but CCSD(T) on a cluster and RPBE": {"on_each_member's_sign": {"agree": 1, "disagree": 0, "too_close_to_tell": 1}, "on_each_pair's_order": {"agree": 1, "disagree": 0}}, "all methods": {"on_each_member's_sign": {"agree": 1, "disagree": 0, "too_close_to_tell": 1}, "on_each_pair's_order": {"agree": 1, "disagree": 0}}, "HSE06-D3(BJ) against r²SCAN+rVV10": {"on_each_member's_sign": {"agree": 1, "disagree": 0, "too_close_to_tell": 1}, "on_each_pair's_order": {"agree": 1, "disagree": 0}, "mean_difference": -0.01, "mean_absolute_difference_as_percent_of_the_mean_size": 4.0, "mean_absolute_difference_in_changes_between_members_as_percent_of_their_mean_size": 4.2}, "rev-vdW-DF2 against r²SCAN+rVV10": {"on_each_member's_sign": {"agree": 1, "disagree": 0, "too_close_to_tell": 1}, "on_each_pair's_order": {"agree": 1, "disagree": 0}, "mean_difference": -0.065, "mean_absolute_difference_as_percent_of_the_mean_size": 26.0, "mean_absolute_difference_in_changes_between_members_as_percent_of_their_mean_size": 6.2}, "ωB97M-V against r²SCAN+rVV10": {"on_each_member's_sign": {"agree": 1, "disagree": 0, "too_close_to_tell": 1}, "on_each_pair's_order": {"agree": 1, "disagree": 0}, "mean_difference": -0.02, "mean_absolute_difference_as_percent_of_the_mean_size": 8.0, "mean_absolute_difference_in_changes_between_members_as_percent_of_their_mean_size": 0.0}, "CCSD(T) on a cluster against r²SCAN+rVV10": {"on_each_member's_sign": {"agree": 1, "disagree": 0, "too_close_to_tell": 1}, "on_each_pair's_order": {"agree": 1, "disagree": 0}, "mean_difference": 0.005, "mean_absolute_difference_as_percent_of_the_mean_size": 6.0, "mean_absolute_difference_in_changes_between_members_as_percent_of_their_mean_size": 6.3}, "RPBE against r²SCAN+rVV10": {"on_each_member's_sign": {"agree": 1, "disagree": 0, "too_close_to_tell": 1}, "on_each_pair's_order": {"agree": 1, "disagree": 0}, "mean_difference": -0.08, "mean_absolute_difference_as_percent_of_the_mean_size": 32.0, "mean_absolute_difference_in_changes_between_members_as_percent_of_their_mean_size": 12.5}}}]}